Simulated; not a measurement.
{"formula": "Zn2TeSe", "space_group": "Cm", "property": "refractive index and optical absorption", "method": {"name": "r²SCAN+rVV10 by independent particles, moved to HSE06's gap, without excitons, local fields, phonons or spin–orbit coupling", "program": "dft", "known_error": "In our tests on 54 crystals with direct gaps over 1.2 eV, it missed the refractive index measured below the gap by 3% on average, while Abbe numbers were about a quarter too high, and absorption near the edge was often only half the measured."}, "notes": ["If p, d or f levels of Te form a band edge, spin–orbit coupling mixes them, which can shrink the spread between polarisations.", "The onsets share the error of HSE06's gap. In our tests on 150 semiconductors to which it gave 1 to 4 eV, HSE06 missed the measured gap by 0.3 eV on average, and was up to about 1 eV too narrow in ionic ones.", "The remaining notes are on the crystal's structure and ground state.", "The gap in r²SCAN+rVV10 is typically 20 to 30% too narrow, by our tests.", "With spin–orbit coupling a gap in r²SCAN+rVV10 is usually too narrow, so it needn't be nearer the real one than the gap without."], "caution": "Some of these results are doubtful; see the notes after them.", "structure": {"cell": {"a": 13.736, "b": 4.154, "c": 7.17, "beta": 100.22}, "sites": [["Zn", "2a", 0, 0, 0], ["Zn", "2a", 0.2363, 0, 0.7482], ["Zn", "2a", 0.4827, 0, 0.4668], ["Zn", "2a", 0.7463, 0, 0.2215], ["Te", "2a", 0.4301, 0, 0.8009], ["Te", "2a", 0.6761, 0, 0.54], ["Se", "2a", 0.1819, 0, 0.0543], ["Se", "2a", 0.9276, 0, 0.2906]], "relaxed_in": "r²SCAN+rVV10", "starting_structure": "a calculated one from the Alexandria database"}, "values": {"refractive_index_at_long_wavelengths": 2.62, "electronic_permittivity": 6.86, "refractive_index_at_589_nm": 2.88, "refractive_index_at_589_nm_by_polarisation": {"at 4° from c": 2.86, "nearly perpendicular to the bc plane": 2.87, "along b": 2.9}, "birefringence_at_long_wavelengths": 0.005, "birefringence_at_589_nm": 0.039, "abbe_number": null, "onset_of_direct_absorption_at_1_per_μm_eV": 2.27, "onset_above_band_gap_eV": 0.16, "onset_of_direct_absorption_at_10_per_μm_eV": 3.4, "direct_absorption_at_589_nm_per_μm": 0, "efficiency_of_an_ideal_solar_cell_0.5_μm_thick_by_direct_absorption_percent": 16.7}, "ground_state": {"method": "r²SCAN+rVV10", "program": "dft", "energy_above_hull_meV_per_atom": 18, "magnetic_order": "none"}, "notes_on_the_results": {"notes": ["Every transition is moved up by 0.52 eV, which makes the least direct gap 2.11 eV, as in HSE06. That is also its band gap.", "The transition across r²SCAN+rVV10's least direct gap, at Γ, is allowed: its Kane energy 2|p|²/m is 3.41 eV, as a mean over polarisations.", "Some polarisation reaches 1 per μm at 2.15 eV, and at 2.31 eV all of them do, a spread of 0.16 eV. The first polarisation lies along b and the last nearly perpendicular to the ab plane, 90° apart.", "Up to 9 eV, the mean ε₂, smoothed, has a peak of 18 at 5.8 eV.", "The mean index rises by 0.1860 from 656 to 486 nm, for an Abbe number of 10.1, which doesn't count, since the crystal absorbs at or near those wavelengths.", "Sunlight (AM1.5G) offers 12.4 mA/cm² above the band gap of 2.11 eV, of which a film 500 nm thick on a mirror, with no reflection at its front, absorbs 10.1. With only the radiative loss of a perfect absorber with that gap, a film's efficiency would be 16.7%.", "Spin–orbit coupling, which is left out, narrows the least direct gap by 0.20 eV, and may move the onsets by as much. The absorption at 589 nm could then be much stronger."]}, "run_times": {"this_property": ["HSE06 single point with band energies (8 atoms, 64 k-points, bands at 2 k-points): 20 s on 16 vCPUs (AMD EPYC).", "r²SCAN+rVV10 single point with independent-particle optics, 2 runs (8 atoms, 80 k-points): 33 s (1 k-point for the optics, 15 empty bands) and 7.6 min (38 empty bands) on 4 vCPUs (AMD EPYC).", "Together these used 38 vCPU-minutes."]}}